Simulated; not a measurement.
{"formula": "MoP2", "space_group": "Cmc2_1", "property": "optical response and colour of a metal", "method": {"name": "r²SCAN", "program": "dft", "known_error": "In our tests on 21 metals, its reflectance near 633 nm missed the measured one by 4 percentage points in the median, but by 19 to 28 in copper, TiN and AuAl₂, and in an earlier test by 38 in VN."}, "notes": ["The spectrum is that of independent particles, without local fields or spin–orbit coupling. The free electrons' damping isn't calculated, but taken as 0.1 eV. The transitions between bands are smeared by 0.1 eV, and their lifetimes, which would smooth peaks and dips, are left out.", "A reflectance is a flat surface's at normal incidence, and the colour is that of its mirror reflection in daylight. They and ε are means over polarisations. The film is free-standing and has that mean ε, and the sunlight is AM1.5G. The sphere is far smaller than the wavelength, and a value for a range is a mean over photon energy.", "The lowest plasmon is taken as the first energy at which ε₁ rises through zero with an ε₂ under 2, or under 5 if that zero is sharp."], "caution": "The crystal's structure or ground state is in some doubt; see the notes after the results.", "structure": {"cell": {"a": 3.16, "b": 11.199, "c": 5.004}, "sites": [["Mo", "4a", 0, 0.0934, 0], ["P", "4a", 0, 0.2996, 0.1967], ["P", "4a", 0, 0.4312, 0.881]], "relaxed_in": "r²SCAN", "starting_structure": "a calculated one from the Materials Project"}, "values": {"unscreened_plasma_energy_of_free_electrons_eV": 2.09, "least_unscreened_plasma_energy_over_polarisations_eV": 1.8, "polarisation_of_plasmon_and_onset": "along c", "lowest_plasmon_eV": null, "interband_onset_eV": 0.54, "reflectance_percent": {"450 nm": 47, "550 nm": 48, "633 nm": 47, "650 nm": 47}, "permittivity_at_633_nm": {"ε1": 20, "ε2": 16}, "interband_ε2": {"0.5 eV": 2.8, "0.75 eV": 7.6, "1 eV": 10, "1.25 eV": 9.2, "1.5 eV": 12, "2 eV": 16, "3 eV": 17, "5 eV": 21}, "colour_CIELAB": {"L*": 75, "a*": -1, "b*": 1, "C*": 1}, "sunlight_absorbed_by_an_opaque_piece_percent": 54, "daylight_through_a_10_nm_film_percent": 21, "width_of_hyperbolic_range_eV": 0.03, "absorption_of_a_small_sphere_in_water_um2_per_um3": {"400 to 700 nm": 6.7, "700 to 1350 nm": 2.1}, "mean_interband_ε2_from_800_to_2500_nm": 8.8}, "ground_state": {"method": "r²SCAN", "program": "dft", "energy_above_hull_meV_per_atom": 0, "magnetic_order": "none"}, "notes_on_the_results": {"notes": ["The free electrons' plasma energy is 2.09 eV (2.1 along a, 1.8 along b and 2.4 along c). The plasmon is given for light polarised along c, where the crystal conducts best. That polarisation's ε₁ first rises through zero at 0.45 eV, but with an ε₂ of 6.1 that is too damped to count as a plasmon. That polarisation has no plasmon up to 22 eV.", "Up to 8 eV, the mean ε₂ of the transitions between bands has a local peak of 22 at 4.8 eV. For light polarised along c, the ε₂ of the transitions between bands first reaches 1 at 0.54 eV.", "At 633 nm, depending on the polarisation, it reflects 51% along a, 44% along b and 47% along c, a contrast of 7 points.", "The absorption of a small sphere of it in water has no strong, clear peak between 0.5 and 5 eV, but rises to 25 μm² per μm³ by 5 eV. The sphere's plasmon needs ε₁ near −3.5 and a small ε₂.", "From 5.11 eV to 5.60 eV, ε₁ is negative for one polarisation and positive for another, and that is the widest of several such stretches. But to count as hyperbolic it has to be larger in size than ε₂ in both, and no such range is 0.05 eV wide. Within that stretch it comes nearest at 5.51 eV, where ε is 0.80 + 17i along a, 0.88 + 19i along b and −1.1 + 20i along c.", "The remaining notes are on the crystal's structure and ground state.", "Learned potentials relaxed some other structures of this formula and put them higher, and DFT didn't calculate them, so one may still be lower."]}, "run_times": {"this_property": ["r²SCAN single point with independent-particle optics (6 atoms, 756 k-points, 38 empty bands): 6.4 min on 4 vCPUs (AMD EPYC)."]}}